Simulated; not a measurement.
{"formula": "SnMo(PO4)2", "space_group": "C2/m", "property": "altermagnetism and spin splitting", "method": {"name": "r²SCAN+U (U = 2.7 eV on Mo)", "program": "dft", "known_error": "Its classing of a given order agreed with a second analysis for all 137 antiferromagnets in our tests, so it is as sure as the calculated order and structure."}, "notes": ["These values belong to the calculated collinear order, which may well not be the real one, and another order would have others.", "In the calculated order, spins are opposed in half of the Mo–Mo pairs at 4.83 Å and in all at 5.33 Å. The real crystal's pattern can be another.", "The values leave out spin–orbit coupling.", "The remaining notes are on the crystal's structure and ground state.", "The gap in r²SCAN+U may be too narrow, but a U on Mo or W can also open a gap in a crystal that is really a metal.", "r²SCAN+U can choose the wrong magnetic order, or give one to a crystal that really has none."], "values": {"is_altermagnet": false, "largest_spin_moment_within_a_sphere_μB": 1.1}, "structure": {"cell": {"a": 8.051, "b": 5.332, "c": 7.435, "beta": 92.46}, "sites": [["Sn", "2a", 0, 0, 0], ["Mo", "2c", 0, 0, 0.5], ["P", "4i", 0.3646, 0, 0.7215], ["O", "4i", 0.2396, 0, 0.5574], ["O", "4i", 0.2905, 0, 0.9039], ["O", "8j", 0.0264, 0.2616, 0.2984]], "relaxed_in": "r²SCAN+U (U = 2.7 eV on Mo)", "starting_structure": "a calculated one from the Alexandria database"}, "ground_state": {"method": "r²SCAN+U", "program": "dft", "energy_above_hull_meV_per_atom": 92, "magnetic_order": "antiferromagnetic"}, "notes_on_the_results": {"notes": ["It isn't an altermagnet, since a translation takes one spin's atoms to the other's, which makes the two spins' bands the same at every k-point. None of the orders that were searched is one."]}}